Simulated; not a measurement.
{"formula": "SrBi2Cu2O4Se2", "space_group": "I4/mmm", "property": "optical response and colour of a metal", "method": {"name": "r²SCAN+rVV10", "program": "dft", "known_error": "In our tests on 21 metals, its reflectance near 633 nm missed the measured one by 4 percentage points in the median, but by 19 to 28 in copper, TiN and AuAl₂, and in an earlier test by 38 in VN."}, "notes": ["The spectrum is that of independent particles, without local fields or spin–orbit coupling. The free electrons' damping isn't calculated, but taken as 0.1 eV. The transitions between bands are smeared by 0.1 eV, and their lifetimes, which would smooth peaks and dips, are left out.", "A reflectance is a flat surface's at normal incidence, and the colour is that of its mirror reflection in daylight. They and ε are means over polarisations. The film is free-standing and has that mean ε, and the sunlight is AM1.5G. The sphere is far smaller than the wavelength, and a value for a range is a mean over photon energy. The dip is the lowest clear local minimum from 390 to 750 nm, and its place is only rough.", "Local fields would change ε most for light polarised perpendicular to its layers.", "The lowest plasmon is taken as the first energy at which ε₁ rises through zero with an ε₂ under 2, or under 5 if that zero is sharp. The strongest peak of energy loss can lie far higher.", "The remaining notes are on the crystal's structure and ground state.", "r²SCAN binds monovalent Cu in oxides too weakly against divalent Cu and the metal, by about 0.1 eV for each Cu atom in our test against measurement. So it makes Cu₂O unstable against CuO and Cu, though the real one is stable."], "structure": {"cell": {"a": 3.875, "c": 26.252}, "sites": [["Sr", "2a", 0, 0, 0], ["Bi", "4e", 0, 0, 0.3994], ["Cu", "4d", 0, 0.5, 0.25], ["O", "8g", 0, 0.5, 0.0626], ["Se", "4e", 0, 0, 0.1939]], "relaxed_in": "r²SCAN+rVV10", "starting_structure": "a calculated one from the Alexandria database"}, "values": {"unscreened_plasma_energy_of_free_electrons_eV": 2.55, "least_unscreened_plasma_energy_over_polarisations_eV": 0.55, "polarisation_of_plasmon_and_onset": "across c", "lowest_plasmon_eV": 1.47, "interband_onset_eV": null, "width_of_clear_window_above_plasmon_eV": 0.25, "reflectance_percent": {"450 nm": 16, "550 nm": 18, "633 nm": 12, "650 nm": 11}, "permittivity_at_633_nm": {"ε1": 4.0, "ε2": 1.0}, "dip_in_reflectance": {"wavelength_nm": 430, "reflectance_percent": 14}, "interband_ε2": {"0.5 eV": 14, "0.75 eV": 11, "1 eV": 7.7, "1.25 eV": 2.1, "1.5 eV": 0.67, "2 eV": 0.92, "3 eV": 1.2, "5 eV": 6.0}, "colour_CIELAB": {"L*": 48, "a*": -9, "b*": 1, "C*": 9}, "sunlight_absorbed_by_an_opaque_piece_percent": 71, "daylight_through_a_10_nm_film_percent": 78, "width_of_hyperbolic_range_eV": 0.18, "absorption_of_a_small_sphere_in_water_um2_per_um3": {"400 to 700 nm": 7.0, "700 to 1350 nm": 18}, "mean_interband_ε2_from_800_to_2500_nm": 6.8}, "ground_state": {"method": "r²SCAN+rVV10", "program": "dft", "energy_above_hull_meV_per_atom": 78, "magnetic_order": "none"}, "notes_on_the_results": {"notes": ["The free electrons' plasma energy is 2.55 eV (3.1 across c and 0.6 along c). The plasmon is given for light polarised across c, where the crystal conducts best. With the transitions between bands, the lowest plasmon lies at 1.47 eV, where that polarisation's ε₁ rises through zero and ε₂, with the free electrons' part, is 0.84. By axis, the lowest plasmons are: 1.47 eV across c and none under 8 eV (a zero at 1.30 eV is too damped) along c.", "Up to 8 eV, the mean ε₂ of the transitions between bands has local peaks of 15 at 0.6 eV, 2.5 at 2.5 eV and 7.9 at 5.5 eV. For light polarised across c, the ε₂ of the transitions between bands is already over 1 at 0.3 eV, the lowest energy that is looked at, so no onset is given. But it falls under 1 higher up. Counting only energies below 5 eV, it stays there longest from 1.39 eV, and that stretch ends at 1.73 eV. It stays under 1 from the plasmon up to 1.73 eV, which is a clear window of 0.25 eV.", "Between 0.5 and 5 eV, a small sphere of it in water absorbs with its most prominent peak at 1.27 eV, where its cross-section for each volume is 46 μm² per μm³ and ε is −3.0 + 2.2i for the polarisation that absorbs most. The sphere's plasmon needs ε₁ near −3.5 and a small ε₂.", "From 0.3 eV, the lowest energy that is looked at, to 0.48 eV the crystal is hyperbolic: ε₁ is negative for one polarisation and positive for another, and in both larger in size than ε₂. The loss matters least at 0.33 eV, where ε is −70 + 36i across c and 22 + 11i along c. Its upper end is set by the positive ε₁, and just beyond it ε is 21 + 23i along c."]}, "run_times": {"this_property": ["r²SCAN+rVV10 single point with independent-particle optics (11 atoms, 288 k-points, 131 bands, k·p interpolation between the k-points): 2.2 min on 4 vCPUs (Intel Xeon)."]}}